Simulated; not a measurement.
{"formula": "Tl2GeCl2F4", "space_group": "C2/m", "property": "effective masses", "method": {"name": "r²SCAN+rVV10 without spin–orbit coupling or phonons, as the bare bands' conductivity masses, averaged over each edge's carriers at 300 K", "program": "The DFT code and BoltzTraP2 26.3.1", "known_error": "In our tests against HSE06 with spin–orbit coupling, r²SCAN's mean masses were 8% off for the electrons of 12 semiconductors and 13% off for the holes of nine, which were mostly too light."}, "notes": ["A carrier's mass is the harmonic mean over directions.", "The distance to the next band is the least at one k-point, among the states within 0.1 eV of the edge.", "Spin–orbit coupling on its heavy atoms can change the masses markedly.", "Coordinates of k are in the reciprocal axes of the conventional cell.", "The remaining notes are on the crystal's structure and ground state.", "Without spin–orbit coupling, the gap in r²SCAN+rVV10 of a halide of Tl or Pb is typically about 10% too narrow."], "structure": {"cell": {"a": 10.777, "b": 6.19, "c": 5.154, "beta": 94.98}, "sites": [["Tl", "4i", 0.3554, 0, 0.3108], ["Ge", "2a", 0, 0, 0], ["Cl", "4i", 0.1827, 0, 0.7952], ["F", "8j", 0.0641, 0.2074, 0.216]], "relaxed_in": "r²SCAN+rVV10", "starting_structure": "a calculated one from the Alexandria database"}, "values": {"electron_mass_mₑ": 0.84, "electron_masses_by_direction_mₑ": {"along [10−1]": 0.47, "along b": 1.1, "at 25° from the normal to the ab plane": 1.8}, "electron_density_of_states_mass_mₑ": 1.0, "effective_density_of_conduction_states_at_300_K_per_cm3": 2.5e+19, "conduction_bottom_at": "zone-boundary point k = (0, 0, 0.5)", "distance_to_the_next_conduction_band_eV": 1.03, "hole_mass_mₑ": 1.5, "hole_masses_by_direction_mₑ": {"along b": 0.61, "at 20° from c": 5.2, "at 20° from the normal to the bc plane": 6.1}, "hole_density_of_states_mass_mₑ": 3.6, "effective_density_of_valence_states_at_300_K_per_cm3": 1.7e+20, "valence_top_at": "near k = (0.01, 0.53, −0.49)", "distance_to_the_next_valence_band_eV": 0.34}, "ground_state": {"method": "r²SCAN+rVV10", "program": "dft", "energy_above_hull_meV_per_atom": 38, "magnetic_order": "none"}, "run_times": {"this_property": ["r²SCAN+rVV10 single point with band energies, 5 runs (9 atoms, 50 k-points): from 8 s (bands at 95 k-points) to 24 s (bands at 320 k-points) on 16 vCPUs (Intel Xeon), summing to 64 s.", "r²SCAN+rVV10 single point with band energies (9 atoms, 50 k-points, bands at 1 k-point): 7 s on 4 vCPUs (Intel Xeon).", "BoltzTraP2, band interpolation and Boltzmann transport (9 atoms, 3 bands, 606 irreducible k-points): 8 s on 4 vCPUs (AMD EPYC).", "Together these used 18 vCPU-minutes."]}}